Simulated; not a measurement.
{"step": "CHCHCHCHC* + O* → CCHCHCHC* + OH*", "face": "Ru(0001)", "about": "Part of a network of reactions for the thermal atomic layer deposition of Ru on itself. The slab was cut from the crystal at rev-vdW-DF2's lattice (a = 2.711, c = 4.276 Å), and is 6.4 Å thick, with its lowest 50% of atoms held. In rev-vdW-DF2's tests of this slab with Cl, CO and an adatom, a finer k-mesh than the energies' moved an energy of adsorption by up to 0.01 eV (0.5%), a wider cell (where the site was the same) by 0.01 eV (0.6%), and more held layers by 0.07 eV (3.3%), where the percentages are of those energies' mean size.", "method": "Plane-wave PAW DFT in our DFT code. rev-vdW-DF2 made the structures and vibrations, from starts that learned potentials proposed, and r²SCAN+rVV10, optB88-vdW and RPBE are single points on those structures. optB88-vdW is close kin to rev-vdW-DF2, so their agreement shows little, and RPBE has no dispersion, so it binds large fragments too weakly. A star marks what is adsorbed. Each fragment is alone in its cell on a clean face, where a film that grows is crowded and rough. Energies are electronic, with no zero-point energy unless they say so. The slab is Ru64, with its lowest 32 atoms held, in a cell of 1.02 nm² by 22.5 Å, with a dipole correction. Its k-mesh is 2×2 shifted for structures and 3×3 shifted for energies, which are extrapolated from a Gaussian smearing of 0.2 eV. Each energy had a search for lower electronic states. rev-vdW-DF2's also tested for a magnet, and the other methods have spin only where it found one. Wavenumbers are with the slab held still, so by the reduced mass the stretch of a bond to one of its atoms is too low, by up to about half where that atom is much the lighter. Reactants and products are each at their lowest found, and apart, from runs that aren't among those timed here. Atoms count as bonded within 1.22 times the sum of their covalent radii plus 0.1 Å, and hollows of different stacking aren't told apart.", "search": "The learned potential PET-MAD began 18 scans and 40 guesses with the bonds half made, and refined the lowest, which it also tried at 24 other places. Another learned potential climbed from 32 copies of the lowest tops. DFT tried 3 of the lowest paths, and a lower one may exist. Moves between sites and conformers are taken to be faster than the step. One calculator jumped between all these structures, which is the likely cause of any warning on its trajectory's energy.", "known_errors": ["Against 15 barriers of small molecules on Ru, Rh, Ir and NiAl, derived from measurements (three are those of functionals that match molecular beams, one of them RPBE), the mean absolute error was 0.41 eV (46% of the mean size) in rev-vdW-DF2, 0.50 (55%) in r²SCAN+rVV10, 0.35 (39%) in optB88-vdW and 0.16 (18%) in RPBE. On average rev-vdW-DF2 put the 7 from the gas 0.56 eV (77%) too low, the 5 splittings on the surface 0.29 eV (31%) too low and the 3 recombinations 0.28 eV (22%) too high. In rev-vdW-DF2, 29 differences between them of over 0.2 eV (0.87 on average) were 58% off, and 86% had the right sign. So rev-vdW-DF2 missed our pass mark (0.2 eV and 25%, with differences under 50% off and 85% right in sign). RPBE met it. Trends between faces are barely tested. No measured case had a halogen, a precursor or a large ligand, or was on Mo or a silicide.", "A random 162 steps were searched again on PET-MAD alone, about three times as hard and from another seed. In rev-vdW-DF2 its top was over 0.1 eV lower (about 14% of a typical barrier) in 24, and that much higher in 11. Only 10 of the lower ones were converged saddles that lead to the products, and those were at most 0.5 eV lower.", "As a test of the program alone, VASP made r²SCAN+rVV10 single points on the same structures for 1099 steps of smaller fragments without spin. Its barriers differed from our DFT code's by a mean 0.004 eV (0.6% of their mean size), and by at most 0.03."], "outcome": "The top is a saddle that was converged on DFT's forces, with a negative curvature along its mode. DFT relaxations from its two sides gave the structures before and after it. Those could stop at 0.05 eV/Å, so either may be a shelf and no true minimum.", "top_above_the_reactants_eV": {"rev-vdW-DF2": 1.41, "r²SCAN+rVV10": 1.54, "optB88-vdW": 1.44, "RPBE": 1.39, "range": "0.15 eV, 10% of their mean size (0.13 eV without RPBE)"}, "reaction_energy_eV": {"rev-vdW-DF2": 0.31, "r²SCAN+rVV10": 0.36, "optB88-vdW": 0.29, "RPBE": 0.25, "range": "0.11 eV, 36% of their mean size (0.07 eV without RPBE)", "signs": "agree"}, "rates": {"about": "By transition-state theory, at kT/h over the highest in free energy of the top and the two sides, with no tunnelling, diffusion or count of equivalent paths. Where two fragments meet, a constant is per site, and is to be multiplied by both coverages. The adsorbate's atoms vibrate harmonically on a rigid slab, with imaginary modes and those under 50 cm⁻¹ raised to that, which understates the entropy of what is loosely bound.", "°C": [200, 300, 400], "forward": {"rev-vdW-DF2_zero_point_change_to_the_top_eV": -0.13, "rev-vdW-DF2_prefactor_over_the_top_at_300_°C_per_s": "1.5e+13", "log10_rate_constant_per_s": {"rev-vdW-DF2": [-0.6, 1.9, 3.6], "r²SCAN+rVV10": [-2.0, 0.7, 2.6], "optB88-vdW": [-0.9, 1.7, 3.4], "RPBE": [-0.3, 2.1, 3.8], "range": [1.7, 1.4, 1.2], "range_without_RPBE": [1.4, 1.2, 1.0]}}, "backward": {"rev-vdW-DF2_zero_point_change_to_the_top_eV": -0.14, "rev-vdW-DF2_prefactor_over_the_top_at_300_°C_per_s": "4.4e+12", "log10_rate_constant_per_s": {"rev-vdW-DF2": [2.4, 4.2, 5.5], "r²SCAN+rVV10": [1.5, 3.5, 4.8], "optB88-vdW": [1.9, 3.8, 5.1], "RPBE": [2.0, 3.9, 5.2], "range": [0.9, 0.7, 0.7], "range_without_RPBE": [0.9, 0.7, 0.7]}}}, "in_rev-vdW-DF2": {"apart": {"CHCHCHCHC*": "C to 3 Ru (×2); C to 1 Ru (×2); H to 1 Ru", "O*": "O to 3 Ru", "CCHCHCHC*": "C to 3 Ru (×2); C to 1 Ru (×2)", "OH*": "O to 3 Ru"}, "along_the_path": {"before": {"eV_against_the_top_on_the_structures_mesh": -1.01, "parting_C8–H9_Å": 1.12, "forming_H9–O10_Å": 2.33, "bonded": "C to 3 Ru (×2); C to 1 Ru (×3); O to 3 Ru"}, "top": {"eV_against_the_top_on_the_structures_mesh": 0.0, "parting_C8–H9_Å": 1.47, "forming_H9–O10_Å": 1.29, "bonded": "C to 3 Ru (×2); C to 1 Ru (×2); H to 1 Ru; O to 3 Ru"}, "after": {"eV_against_the_top_on_the_structures_mesh": -0.99, "parting_C8–H9_Å": 4.18, "forming_H9–O10_Å": 0.97, "bonded": "C to 3 Ru (×2); C to 1 Ru (×2); O to 3 Ru"}}, "at_the_top": {"bonds_to_the_slab_Å": {"C1–Ru(s)": [1.98, 2.0, 2.1], "C2–Ru(s)": [2.26], "C6–Ru(s)": [2.25], "C8–Ru(s)": [2.01, 2.09, 2.17], "H9–Ru(s)": [1.92], "O10–Ru(s)": [2.04, 2.14, 2.19]}, "own_bonds_Å": {"C1–C2": 1.43, "C2–C4": 1.42, "C4–C6": 1.43, "C6–C8": 1.43}, "bader_charge_e": -1.57, "bader_charges_e": {"C1": -0.47, "C2": -0.08, "C4": -0.04, "C6": -0.08, "C8": -0.54, "O10": -0.92}, "work_function_eV": {"clean": 5.3, "with_it": 4.66}, "d_band_centre_of_the_bonded_atoms_when_clean_eV": -1.46, "largest_move_of_a_slab_atom_Å": 0.12, "wavenumbers_cm-1": "1582i 144 180 257 281 299 328 405 435 453 484 509 532 608 761 783 800 820 905 968 1102 1174 1177 1313 1371 1395 1411 3045 3051 3065", "structure_Å": "C1 0.00 0.00 1.30; C2 -0.99 -0.45 2.23; H3 -0.86 -1.38 2.78; C4 -2.13 0.35 2.55; H5 -2.90 -0.11 3.17; C6 -2.27 1.74 2.26; H7 -3.01 2.30 2.84; C8 -1.34 2.42 1.41; H9 -0.69 3.69 1.77; O10 0.06 4.69 1.44; Ru(s) -1.49 -0.80 0.05; Ru(s) -0.04 1.61 0.12; Ru(s) 1.34 -0.79 0.08; Ru(s) -2.85 1.59 0.09; Ru(s) -1.48 3.99 0.04; Ru(s) 1.35 3.93 0.06; Ru(s) -0.08 6.31 0.06"}}, "run_times": ["a search for a fragment's poses with the learned potential PET-MAD (73 atoms): 201 s on 16 vCPUs (AMD EPYC).", "a search for a step's saddles with the learned potential PET-MAD (74 atoms): 1,109 s on 16 vCPUs (AMD EPYC).", "rev-vdW-DF2 search for a saddle and its ends in our DFT code, with the learned potential PET-MAD choosing the steps, 2 runs (74 atoms): 366 to 540 s each on 16 vCPUs (AMD EPYC).", "rev-vdW-DF2 relaxation of a slab in our DFT code (64 atoms): 29 s on 16 vCPUs (AMD EPYC).", "rev-vdW-DF2 single point on a slab in our DFT code, with a search for lower electronic states, 3 runs (64 to 74 atoms): 16 to 310 s each on 16 vCPUs (AMD EPYC).", "r²SCAN+rVV10 single point on a slab in our DFT code, with a search for lower electronic states, 2 runs (64 to 74 atoms): 122 to 130 s each on 16 vCPUs (AMD EPYC).", "optB88-vdW single point on a slab in our DFT code, with a search for lower electronic states, 2 runs (64 to 74 atoms): 32 to 42 s each on 16 vCPUs (AMD EPYC).", "RPBE single point on a slab in our DFT code, with a search for lower electronic states, 2 runs (64 to 74 atoms): 24 to 38 s each on 16 vCPUs (AMD EPYC).", "searches for saddles and their ends with a learned potential, and not DFT (74 atoms): 13 s on one shared H100.", "rev-vdW-DF2 force constants of an adsorbate by finite differences in our DFT code, 2 runs (74 atoms): 335 to 351 s each on 16 vCPUs (AMD EPYC)."]}